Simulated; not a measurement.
{"formula": "Sr2La2O5", "space_group": "Cmce", "property": "refractive index and optical absorption", "method": {"name": "r²SCAN by independent particles, moved to HSE06's gap, without excitons, local fields, phonons or spin–orbit coupling", "program": "dft", "known_error": "In our tests on 54 crystals with direct gaps over 1.2 eV, it missed the refractive index measured below the gap by 3% on average, while Abbe numbers were about a quarter too high, and absorption near the edge was often only half the measured."}, "notes": ["r²SCAN misplaces the f levels of La, so the transitions from or to them are unreliable.", "Coordinates of k are in the reciprocal axes of the conventional cell.", "The remaining notes are on the crystal's structure and ground state.", "The gap in r²SCAN is typically 20 to 30% too narrow, by our tests."], "values": {"refractive_index_at_long_wavelengths": 2.0, "electronic_permittivity": 3.98, "refractive_index_at_589_nm": 2.03, "refractive_index_at_589_nm_by_polarisation": {"along a": 2.01, "along b": 2.05, "along c": 2.04}, "birefringence_at_long_wavelengths": 0.033, "birefringence_at_589_nm": 0.038, "abbe_number": 38, "onset_of_direct_absorption_at_1_per_μm_eV": 5.07, "onset_above_band_gap_eV": 0.12, "onset_of_direct_absorption_at_10_per_μm_eV": 5.86, "direct_absorption_at_589_nm_per_μm": 0, "efficiency_of_an_ideal_solar_cell_0.5_μm_thick_by_direct_absorption_percent": 0.0}, "structure": {"cell": {"a": 12.277, "b": 6.821, "c": 6.858}, "sites": [["Sr", "8d", 0.2063, 0, 0], ["La", "8f", 0, 0.1673, 0.667], ["O", "4a", 0, 0, 0], ["O", "16g", 0.13, 0.1585, 0.3481]], "relaxed_in": "r²SCAN", "starting_structure": "a calculated one from the Alexandria database"}, "ground_state": {"method": "r²SCAN", "program": "dft", "energy_above_hull_meV_per_atom": 60, "magnetic_order": "none"}, "notes_on_the_results": {"notes": ["Every transition is moved up by 1.03 eV, which makes the least direct gap 4.95 eV, as in HSE06. That is also its band gap.", "The transition across r²SCAN's least direct gap, at the zone-boundary point k = (1, 0, 0), is weak: its Kane energy 2|p|²/m is 0.11 eV, as a mean over polarisations (0.00 along a, 0.00 along b and 0.34 along c). The first transition at that point whose mean Kane energy is 1 eV or more lies 2.15 eV higher.", "Some polarisation reaches 1 per μm at 5.04 eV, and at 5.59 eV all of them do, a spread of 0.55 eV. By axis, it is first reached at 5.59 eV along a, 5.04 eV along b and 5.04 eV along c. In between, the strongest absorption falls back to 1.6 per μm, at 5.38 eV.", "Up to 12 eV, the mean ε₂, smoothed, has peaks of 5.9 at 7.3 eV and 5.3 at 10.1 eV.", "The onsets share the error of HSE06's gap. In our tests on crystals other than halides to which it gave 4 to 6 eV, HSE06 missed 14 measured band gaps by 0.4 eV on average, nearly always too narrow, and 28 edges of absorption by as much, either way."]}, "run_times": {"this_property": ["HSE06 single point with band energies (18 atoms, 3×3×3 k-mesh, bands at 5 k-points): 17 s on 16 vCPUs (AMD EPYC).", "r²SCAN single point with independent-particle optics, 2 runs (18 atoms, 72 k-points): 25 s (1 k-point for the optics, 102 empty bands) and 6.0 min (128 empty bands) on 4 vCPUs (AMD EPYC).", "Together these used 30 vCPU-minutes."]}}